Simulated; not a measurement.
{"formula": "Cr2O3", "space_group": "R-3c", "property": "the optical frequencies, with the atoms that move in each", "method": {"name": "lattice dynamics at Γ, starting from the crystal as relaxed in optB86b-vdW", "program": "VASP 6.6.1", "run_in": "optB86b-vdW", "as_run": ["VASP calculated the vibrations at Γ from displacements in optB86b-vdW, for the relaxed crystal, in its magnetic order."], "in_general": "The harmonic frequencies at the zone centre of the primitive cell are calculated in the ground state's own method and magnetic order, for a metal or an insulator. They leave out the longitudinal shift, anharmonicity and the rest of the zone, so they can't show that a crystal is stable. Against 15 or more crystals' measurements, r²SCAN's and HSE06's highest frequency was typically 2 or 3% off, more if soft. Our DFT code gives the force constants, or VASP the forces on displaced atoms, from which our own scripts take them. The scripts impose the crystal's symmetry and the acoustic sum rule, and find the modes."}, "notes": ["VASP calculated the vibrations at Γ from displacements in optB86b-vdW, for the relaxed crystal, in its magnetic order."], "values": {"lowest_optical_vibration_at_Γ_in_cm⁻¹": 244, "highest_vibration_at_Γ_without_the_longitudinal_shift_in_cm⁻¹": 634}, "structure": {"cell": {"a": 4.898, "c": 13.753}, "sites": [["Cr", "12c", 0, 0, 0.1551], ["O", "18e", 0.313, 0, 0.25]], "relaxed_in": "optB86b-vdW", "starting_structure": "a measured one from the Crystallography Open Database"}, "notes_on_the_results": {"notes": ["Optical vibrations at Γ in cm⁻¹, each with the element that has the largest share of its kinetic energy: 244 (×2, 86% Cr), 249 (90% Cr), 255 (96% Cr), 296 (×2, 95% Cr), 317 (×2, 62% Cr), 371 (×2, 57% O), 383 (83% O), 396 (98% Cr), 425 (×2, 93% O), 450 (96% O), 495 (×2, 99% O), 506 (×2, 80% O), 511 (90% O), 525 (85% O), 571 (98% O), 591 (×2, 92% O), 613 (×2, 89% O), 634 (99% O). In a polar crystal these are the transverse frequencies.", "Each element's frequency in cm⁻¹, if one of its atoms moved in every primitive cell, all in step, with the other atoms held, as a root mean square over sites and directions: Cr 310 and O 490. The root mean square of all the frequencies at Γ, with the three acoustic ones as zero, is 428 cm⁻¹."]}, "run_times": {"this_calculation": ["VASP, optB86b-vdW forces in one displaced cell for Γ phonons, 5 runs (10 atoms, 196 k-points, spin-polarised): 4.4 to 6.6 min each on 16 vCPUs (AMD EPYC), summing to 27 min."]}}